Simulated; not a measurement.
{"formula": "C19H18O3", "space_group": "P-1", "property": "refractive index and optical absorption", "method": {"name": "r²SCAN+rVV10 by independent particles, moved to HSE06's gap, without excitons, local fields, phonons or spin–orbit coupling", "program": "dft", "known_error": "In our tests on three crystals of molecules or rare-gas atoms the refractive index was 6 to 9% too high, partly because their relaxed cells are denser than the measured ones."}, "notes": ["Local fields, which are strong in a molecule or a molecular ion, would lower the index most along its bonds, and can halve the birefringence, though they hardly changed a carbonate's.", "The onsets rest on HSE06's gap, which is too narrow in such crystals, and leave out excitons, which lower a real edge and so take back much of that error, or reverse it. In our two tests, that gap lay 0.3 and 0.4 eV above the measured edge of absorption.", "Coordinates of k are in the reciprocal axes of the conventional cell.", "The remaining notes are on the crystal's structure and ground state.", "In a crystal of molecules, the gap in r²SCAN+rVV10 was typically 35 to 45% narrower than by G₀W₀ in our tests."], "caution": "Some of these results are doubtful; see the notes after them.", "structure": {"cell": {"a": 7.876, "b": 9.323, "c": 11.384, "alpha": 104.58, "beta": 108.99, "gamma": 102.46}, "sites": [["C", "2i", 0.0559, 0.2233, 0.1626], ["C", "2i", 0.0627, 0.3655, 0.2429], ["C", "2i", 0.0701, 0.7315, 0.4036], ["C", "2i", 0.1187, 0.2193, 0.0613], ["C", "2i", 0.1303, 0.6519, 0.2976], ["C", "2i", 0.1314, 0.5042, 0.2226], ["C", "2i", 0.1384, 0.2951, 0.6376], ["C", "2i", 0.1593, 0.8002, 0.3214], ["C", "2i", 0.1908, 0.7775, 0.548], ["C", "2i", 0.1899, 0.3557, 0.0395], ["C", "2i", 0.1967, 0.4988, 0.1199], ["C", "2i", 0.2161, 0.9236, 0.6352], ["C", "2i", 0.2299, 0.9503, 0.3067], ["C", "2i", 0.2884, 0.6829, 0.5973], ["C", "2i", 0.3376, 0.9752, 0.768], ["C", "2i", 0.3342, 0.6399, 0.0085], ["C", "2i", 0.3915, 0.3108, 0.5697], ["C", "2i", 0.4104, 0.734, 0.7304], ["C", "2i", 0.4361, 0.8805, 0.8157], ["H", "2i", -0.0004, 0.1168, 0.1786], ["H", "2i", 0.011, 0.3698, 0.3208], ["H", "2i", 0.1134, 0.1084, -0.0021], ["H", "2i", 0.1461, 1.0257, 0.3254], ["H", "2i", 0.1408, 0.9981, 0.5978], ["H", "2i", 0.2283, 0.9318, 0.2077], ["H", "2i", 0.2331, 0.3491, 0.9577], ["H", "2i", 0.2371, 0.5528, 0.9121], ["H", "2i", 0.2689, 0.569, 0.5303], ["H", "2i", 0.3772, 1.013, 0.3779], ["H", "2i", 0.3562, 0.0902, 0.8324], ["H", "2i", 0.3512, 0.7561, 0.0021], ["H", "2i", 0.4092, 0.297, 0.4772], ["H", "2i", 0.4368, 0.2263, 0.6128], ["H", "2i", 0.4711, 0.62, 0.0395], ["H", "2i", 0.4739, 0.4285, 0.6412], ["H", "2i", 0.4867, 0.6603, 0.7682], ["H", "2i", 0.4653, 0.0788, 0.0814], ["O", "2i", 0.1918, 0.2841, 0.5359], ["O", "2i", 0.2497, 0.3235, 0.7501], ["O", "2i", 0.2591, 0.6376, 0.1067]], "relaxed_in": "r²SCAN+rVV10", "starting_structure": "a measured one from the Crystallography Open Database"}, "values": {"refractive_index_at_long_wavelengths": 1.77, "electronic_permittivity": 3.15, "refractive_index_at_589_nm": 1.83, "refractive_index_at_589_nm_by_polarisation": {"nearly perpendicular to the bc plane": 1.66, "at 18° from c": 1.81, "at 33° from b": 2.0}, "birefringence_at_long_wavelengths": 0.28, "birefringence_at_589_nm": 0.339, "abbe_number": 18, "onset_of_direct_absorption_at_1_per_μm_eV": 4.06, "onset_above_band_gap_eV": 0.03, "onset_of_direct_absorption_at_10_per_μm_eV": 4.07, "direct_absorption_at_589_nm_per_μm": 0, "efficiency_of_an_ideal_solar_cell_0.5_μm_thick_by_direct_absorption_percent": 0.0}, "ground_state": {"method": "r²SCAN+rVV10", "program": "dft", "energy_above_hull_meV_per_atom": 230, "magnetic_order": "none"}, "notes_on_the_results": {"notes": ["Every transition is moved up by 0.78 eV, which makes the least direct gap 4.06 eV, as in HSE06. The band gap in HSE06 is 4.03 eV, and without phonons nothing is absorbed between the two.", "The transition across r²SCAN+rVV10's least direct gap, at a point near k = (−0.54, 0.37, 0.28), is weak: its Kane energy 2|p|²/m is 0.62 eV, as a mean over polarisations. The first transition at that point whose mean Kane energy is 1 eV or more lies 0.79 eV higher. But absorption is strong just above that gap, so the transition across the least direct gap doesn't describe the edge.", "Some polarisation reaches 1 per μm at 4.06 eV, but from 4.42 to 4.60 eV none does, and only at 4.69 eV do they all. The first polarisation lies at 48° from b and the last at 39° from a, 90° apart. In between, the strongest absorption falls back to 0.00 per μm, at 4.49 eV.", "Up to 11 eV, the mean ε₂, smoothed by 0.1 eV, has 5 peaks, of which the lowest in energy and the most prominent are 3.7 at 4.2 eV, 2.9 at 4.9 eV, 4.4 at 6.1 eV and 1.9 at 7.6 eV.", "A weaker band lies below the main absorption, and the onset at 1 per μm may be either's.", "The remaining notes are on the crystal's structure and ground state.", "Its volume ends 5% smaller than in the measured structure from which it began. The calculation leaves out thermal and zero-point expansion."]}, "run_times": {"this_property": ["HSE06 single point with band energies (80 atoms, 12 k-points, bands at 7 k-points): 76 s on 32 vCPUs (Intel Xeon).", "r²SCAN+rVV10 single point with independent-particle optics (80 atoms, 36 k-points, 295 bands, k·p interpolation between the k-points): 61 s on 16 vCPUs (AMD EPYC).", "r²SCAN+rVV10 single point with independent-particle optics (80 atoms, 36 k-points, 1 k-point for the optics, 109 empty bands): 37 s on 16 vCPUs (AMD EPYC).", "Together these used 67 vCPU-minutes."]}}